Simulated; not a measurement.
{"formula": "LiYF4", "space_group": "I4_1/a", "property": "relaxed structure and ground state", "method": {"name": "HSEsol", "program": "dft", "in_general": "The crystal is relaxed with density functional theory in a plane-wave PAW code, using HSEsol, a hybrid of PBEsol with a quarter of exact exchange at short range, with spin. DFT starts from a learned potential's guess (PET-MAD or PET-OMat) where that lies near the starting structure, and from the starting structure too where the guess goes far. A few collinear magnetic orders are tried wherever a moment survives, and the relaxation keeps the starting symmetry unless such an order lowers it. All this is at 0 K, for perfectly ordered crystals, without zero-point energy, spin–orbit coupling, a Hubbard U or long-range dispersion forces. Here r²SCAN relaxes each crystal first and searches its magnetic orders. HSEsol then relaxes it again on a coarser k-mesh, and its energy is corrected to the usual mesh by the change that r²SCAN shows between the two. In HSE06, where we tested it, that leaves an error of about 2 meV per atom in an insulator, and up to 20 in a metal. Where both functionals give a crystal no moments and a gap of over 0.15 eV, and r²SCAN shows that the coarser mesh displaces its structure, that is corrected in the same way.", "caveats": ["HSEsol keeps HSE06's screening length, which HSE06's authors chose partly by its agreement with 13 solids' measured band gaps, and this crystal may have been among them."]}, "structure": {"origin_choice": 2, "cell": {"a": 5.129, "c": 10.628}, "sites": [["Li", "4a", 0, 0.25, 0.125], ["Y", "4b", 0, 0.25, 0.625], ["F", "16f", 0.1643, 0.0317, 0.7939]], "relaxed_in": "HSEsol", "starting_structure": "a measured one from the Crystallography Open Database", "before_relaxation": {"space_group": "I4_1/a", "origin_choice": 2, "cell": {"a": 5.164, "c": 10.741}, "sites": [["Li", "4a", 0, 0.25, 0.125], ["Y", "4b", 0, 0.25, 0.625], ["F", "16f", 0.1645, 0.0317, 0.7937]]}}, "values": {"volume_Å3_per_atom": 11.65, "density_g_per_cm3": 4.08, "formation_energy_eV_per_atom": -3.971, "band_gap_eV": 10.32, "least_direct_gap_eV": 10.32, "magnetic_order": "none"}, "measured": ["Measured at an unlisted temperature: a = 5.164 Å and c = 10.741 Å (Garcia and Ryan, Acta Crystallographica C, 1993; COD 2001129). The relaxed volume is 2.4% smaller. In the measured cell, the relaxed fractional coordinates put every atom within 0.01 Å of its measured place."], "notes_on_the_results": {"notes": ["Relaxed LiYF₄: space group I4_1/a, 12 atoms in the primitive cell, 11.65 Å³ per atom, 4.08 g/cm³", "Neighbours: Li has 4 F at 1.88 Å [LiF₄ tetrahedron, angles 102 to 125°]. Y has 8 F (4 at 2.23 and 4 at 2.28 Å) [YF₈ triangular dodecahedron]. F has 1 Li at 1.88 Å and 2 Y at 2.23 and 2.28 Å. The shortest Li–Y distance is 3.63 Å, Li–Li 3.69 Å and Y–Y 3.69 Å.", "Formation energy: −3.971 eV per atom, from bcc Li (space group Im-3m), hcp Y (space group P6_3/mmc, ferromagnetic in the lowest state that our search found in HSEsol, unlike the real metal) and F₂ molecules.", "Magnetism: no moments.", "r²SCAN had relaxed the crystal to 11.89 Å³ per atom.", "Band gap (HSEsol): 10.32 eV, direct, at Γ. On this structure r²SCAN's gap is 9.07 eV, from the zone-boundary point k = (0, 0, 1) to Γ, and its least direct gap is 9.09 eV. Here k is in the reciprocal axes of the conventional cell."]}, "run_times": {"this_calculation": ["r²SCAN single point, 4 runs (12 atoms): from 2 s (3×3×3 k-mesh) to 12 s (75 k-points, spin-polarised) on 4 vCPUs (AMD EPYC), summing to 24 s.", "r²SCAN relaxation (12 atoms, 75 k-points, 4 steps): 10 s on 4 vCPUs (AMD EPYC).", "HSEsol relaxation (12 atoms, 3×3×3 k-mesh, 5 steps): 64 s on 16 vCPUs (AMD EPYC).", "r²SCAN single point with band energies, 2 runs (12 atoms, 75 k-points): 3 s (bands at 6 k-points) and 6 s (bands at 80 k-points) on 4 vCPUs (AMD EPYC).", "HSEsol single point with band energies (12 atoms, 4×4×4 k-mesh, bands at 2 k-points): 31 s on 16 vCPUs (AMD EPYC).", "Together these used 28 vCPU-minutes."]}}